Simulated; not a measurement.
{"formula": "Sr2NiIrO6", "space_group": "P1", "property": "electronic permittivity and Born charges", "method": {"name": "HSE06 perturbation theory, with the ions held, on the structure from r²SCAN+U (U = 2.4 eV on Ni), in its magnetic order", "program": "dft", "known_error": "In our tests of HSE06 on 15 magnetic insulators, beside four in which it gave no value or didn't finish, the electronic permittivity was typically 6% from the measured one, and no crystal's mean error was much over 10%, except in two compounds of Eu, whose values were 20 and 51% too high, but no tested crystal had a moment on a 4d or 5d metal."}, "notes": ["The structure's stability wasn't tested in HSE06.", "The values leave out spin–orbit coupling.", "The remaining notes are on the crystal's structure and ground state.", "The crystal's structure is within 0.1 Å of space group C2/m.", "With spin–orbit coupling a gap in r²SCAN+U is usually too narrow, so it needn't be nearer the real one than the gap without.", "The magnetic orders were compared without spin–orbit coupling, which is strong on Ir, and can change which is lowest.", "r²SCAN+U can choose the wrong magnetic order, or give one to a crystal that really has none."], "caution": "Some of these results are doubtful; see the notes after them.", "values": {"electronic_permittivity": null, "refractive_index": null, "principal_refractive_indices": null, "birefringence": null, "reflectance_below_the_gap": null, "electronic_polarisability_Å3_per_formula_unit": null, "electronic_permittivity_tensor": null, "born_charges_e": null}, "structure": {"cell": {"a": 5.537, "b": 5.543, "c": 5.554, "alpha": 60.86, "beta": 60.31, "gamma": 60.15}, "sites": [["Sr", "1a", 0, 0, 0], ["Sr", "1a", 0.4992, 0.506, 0.4954], ["Ni", "1a", 0.7492, 0.7511, 0.7495], ["Ir", "1a", 0.2497, 0.2521, 0.2484], ["O", "1a", 0.0096, 0.4417, 0.5451], ["O", "1a", 0.0411, 0.9766, 0.4595], ["O", "1a", 0.464, 0.5241, 0.0306], ["O", "1a", 0.4888, 0.0704, 0.9456], ["O", "1a", 0.5244, 0.9859, 0.4587], ["O", "1a", 0.9676, 0.5239, 0.0448]], "relaxed_in": "r²SCAN+U (U = 2.4 eV on Ni)", "starting_structure": "a calculated one from the Materials Project"}, "ground_state": {"method": "r²SCAN+U", "program": "dft", "energy_above_hull_meV_per_atom": 0, "magnetic_order": "antiferromagnetic"}, "notes_on_the_results": {"notes": ["The numbers that follow are only as calculated, and are too unsure to count as results. The response to a field didn't converge with the k-points of our usual mesh, and a run on a finer one gave no result.", "Electronic permittivity ε∞, with the ions held: principal values of 5.81, 5.85 and 5.99, with a mean of 5.88. Well below the gap and above the vibrations, the mean gives a refractive index of 2.426, and the birefringence is 0.035.", "Born charges in e, as means over directions, with their range over an element's sites: Sr +2.56, Ni +3.00, Ir +6.95, O −2.57 to −2.45.", "Where the gap without exact exchange is narrow or closed, as it is here, HSE06's electronic permittivity can be far off.", "The remaining notes are on the crystal's structure and ground state.", "The crystal's relaxation began in space group I4/m with 10 atoms in the primitive cell, and didn't keep that symmetry.", "The crystal has moments on Ir, which has no U, and in our tests on such compounds the gap in r²SCAN+U was typically a third of HSE06's."]}, "run_times": {"this_property": ["HSE06 single point (20 atoms, 32 k-points, spin-polarised): 4.0 min on 16 vCPUs (AMD EPYC).", "HSE06 DFPT permittivity and Born charges with their ground state (20 atoms, 32 k-points, spin-polarised): 36 min on 32 vCPUs (AMD EPYC).", "PBEsol+U single point (20 atoms, 32 k-points, spin-polarised): 46 s on 4 vCPUs (AMD EPYC).", "PBEsol+U single point (20 atoms, 168 k-points, spin-polarised): 61 s on 16 vCPUs (AMD EPYC).", "PBEsol+U single point with band energies, 2 runs (20 atoms, 168 k-points, spin-polarised): 1.8 min (bands at 53 k-points) and 2.5 min (bands at 284 k-points) on 16 vCPUs (AMD EPYC).", "HSE06 DFPT permittivity and Born charges with their ground state, unfinished (20 atoms, 140 k-points, spin-polarised): 20 h on 32 vCPUs (AMD EPYC).", "Together these used 656 vCPU-hours."]}}